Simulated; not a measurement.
{"formula": "Ba2BiIrO6", "space_group": "P-1", "property": "surface energy and band edges", "of": {"face": "(1 1 0)", "terminations": ["2 O, with BiIr at 0.19 Å beneath it as cut", "O, with 2 Ba at 0.16 Å beneath it as cut"]}, "method": {"name": "r²SCAN on a slab, with HSE06 for the band edges that are marked so", "program": "dft", "known_error": "Magnets with a gap are untested, and on ten faces of other crystals ionisation energies were on average 0.8 eV too low in r²SCAN and 0.4 eV off in HSE06, and up to 1.7 and 1.1 too low."}, "notes": ["The slab was started in the crystal's magnetic order, and no other was tried at the face.", "The moments are sizes, for each element's outermost atoms, however deep those lie. Each is within a sphere whose radius is about 0.4 of its atom's shortest bond, so a change in that bond at the face changes the value by that alone.", "The cut breaks 22.2 Ba–O (2.76 to 3.29 Å), 2.8 Bi–O (2.30 Å) and 2.8 Ir–O (1.98 Å) bonds per nm², for the two new faces together.", "The slab's two sides differ, so its energy and stress are their means, and any pair of numbers is in the order of the terminations.", "The slab's atoms weren't shaken in DFT, so any distortion that orders the orbitals at the face may have been missed. In our tests with a U on six faces whose ions have a choice of orbitals, shaking lowered two surface energies, by 12 and 23%.", "The slab is bare and stoichiometric. A learned potential (PET-OMat) chose its cut and starting positions, from which r²SCAN relaxed it, with its middle held. A reconstruction may have been missed.", "The remaining notes are on the crystal's structure and ground state.", "The crystal's structure is within 0.1 Å of space group R-3.", "The magnetic orders were compared without spin–orbit coupling, which is strong on Ir, and can change which is lowest.", "r²SCAN can choose the wrong magnetic order, or give one to a crystal that really has none."], "caution": "Some of these results are doubtful; see the notes after them.", "values": {"mean_surface_energy_J_per_m2": 0.79, "ionisation_energy_eV": [4.62, 2.27], "electron_affinity_eV": [4.5, 2.15], "ionisation_energy_hse06_eV": [5.71, 2.87], "electron_affinity_hse06_eV": [4.49, 1.64], "mean_tensile_surface_stress_averaged_over_directions_N_per_m": 0.0, "outer_atoms_move_out_from_slab_middle_A": [{"O": {"least": -0.45, "greatest": -0.22}}, {"O": -0.03}], "moment_within_spheres_of_topmost_atoms_μB": [{"Ir": 0.74}, {"Ir": 0.81}], "their_moment_within_spheres_in_the_crystal_μB": [{"Ir": 0.85}, {"Ir": 0.85}]}, "structure": {"cell": {"a": 5.953, "b": 5.959, "c": 5.962, "alpha": 60.95, "beta": 60.95, "gamma": 60.96}, "sites": [["Ba", "2i", 0.2514, 0.2514, 0.2515], ["Bi", "1a", 0, 0, 0], ["Ir", "1h", 0.5, 0.5, 0.5], ["O", "2i", 0.2287, 0.3105, 0.7301], ["O", "2i", 0.265, 0.7761, 0.687], ["O", "2i", 0.3132, 0.7272, 0.2241]], "relaxed_in": "r²SCAN", "starting_structure": "a calculated one from the Materials Project", "slab": {"atoms": 100, "thickness_A": 21.2, "surface_cell": {"a": 6.05, "b": 11.91, "gamma": 90.0}}}, "ground_state": {"method": "r²SCAN", "program": "dft", "energy_above_hull_meV_per_atom": 20, "magnetic_order": "antiferromagnetic"}, "notes_on_the_results": {"notes": ["The surface energy isn't converged with thickness, or else the two slabs' spins or orbitals are in different states: a thinner slab gives 0.86 J/m².", "The surface stress isn't converged with thickness: a thinner slab gives 0.7 N/m.", "The values leave out spin–orbit coupling, which takes the crystal's gap from 0.12 to 0.13 eV, and can move both band edges.", "The remaining notes are on the crystal's structure and ground state.", "Without a U, the gap in r²SCAN of a compound with moments on an open d shell can be several times too narrow."]}, "run_times": {"this_property": ["The learned potential PET-OMat, first guess at the structure, which DFT may not use (20 atoms): 11 s on 4 vCPUs (AMD EPYC).", "The learned potential PET-OMat, screening and relaxations of candidate slabs, 4 runs: from 69 s (at most 96 atoms, 1 face) to 6.5 min (at most 96 atoms, 11 faces) on 16 vCPUs, summing to 15 min.", "r²SCAN relaxation in a fixed cell, 2 runs (12 k-points, spin-polarised, cell with vacuum): 9 s (60 atoms, 10 steps) and 18 s (80 atoms, 11 steps) on one H100 GPU.", "r²SCAN single point, 3 runs (spin-polarised): from 53 s (60 atoms, 15 k-points, cell with vacuum) to 2.7 min (40 atoms, 60 k-points) on 16 vCPUs, summing to 6.1 min.", "r²SCAN single point (20 atoms, 105 k-points, spin-polarised): 4 s on one H100 GPU.", "r²SCAN relaxation in a fixed cell, 5 runs (spin-polarised, cell with vacuum): from 3.4 min (60 atoms, 8 k-points, 10 steps) to 47 min (100 atoms, 24 k-points, 23 steps) on 16 vCPUs (AMD EPYC), summing to 77 min.", "r²SCAN single point, 11 runs (spin-polarised): from 36 s (20 atoms, 120 k-points) to 22 min (100 atoms, 45 k-points, cell with vacuum) on 16 vCPUs (AMD EPYC), summing to 71 min.", "r²SCAN single point with band energies, 5 runs (spin-polarised): from 11 s (20 atoms, 24 k-points, bands at 1 k-point) to 21 min (100 atoms, 45 k-points, bands at 17 k-points, cell with vacuum) on 16 vCPUs (AMD EPYC), summing to 41 min.", "HSE06 single point with band energies (20 atoms, 24 k-points, bands at 7 k-points, spin-polarised): 1.8 min on 16 vCPUs (AMD EPYC).", "HSE06 single point, 3 runs (spin-polarised, cell with vacuum): from 7.3 min (60 atoms, 6 k-points) to 15 min (60 atoms, 8 k-points) on 16 vCPUs (AMD EPYC), summing to 35 min.", "Together these used 66 vCPU-hours and 32 s of an H100.", "These runs were for 3 cuts of its faces together."]}}